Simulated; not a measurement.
{"formula": "SrRhGa", "space_group": "P4/nmm", "property": "surface energy and work function", "of": {"face": "(0 0 1)", "termination": "Sr, with Ga at 1.06 Å beneath it as cut"}, "method": {"name": "r²SCAN on a slab", "program": "dft", "known_error": "In our r²SCAN tests, work functions were 0.2 eV too low on average and up to 0.7 (37 faces of 16 crystals), and five elements' mean surface energies within 21% of measurement; compounds' are untested."}, "notes": ["The surface stress is rough: in our test on one face of a metal, it went from 0.8 to 1.9 N/m with the mesh and the thickness.", "The cut breaks 10.3 Sr–Ga (3.94 Å) bonds per nm², for the two new faces together.", "The slab is bare and stoichiometric. A learned potential (PET-OMat) chose its cut and starting positions, from which r²SCAN relaxed it. A reconstruction may have been missed, and no other thickness was tried."], "caution": "Some of these results are doubtful; see the notes after them.", "structure": {"origin_choice": 2, "cell": {"a": 4.398, "c": 7.42}, "sites": [["Sr", "2c", 0.25, 0.25, 0.3054], ["Rh", "2a", 0.75, 0.25, 0], ["Ga", "2c", 0.25, 0.25, 0.8369]], "relaxed_in": "r²SCAN", "starting_structure": "a calculated one from the Open Quantum Materials Database", "slab": {"atoms": 12, "thickness_A": 14.8, "surface_cell": {"a": 4.4, "b": 4.4, "gamma": 90.0}}}, "values": {"surface_energy_J_per_m2": 0.28, "work_function_eV": 2.33, "tensile_surface_stress_averaged_over_directions_N_per_m": 0.5, "outer_atoms_move_out_from_slab_middle_A": {"Sr": 0.0}}, "ground_state": {"method": "r²SCAN", "program": "dft", "energy_above_hull_meV_per_atom": 0, "magnetic_order": "none"}, "notes_on_the_results": {"notes": ["The atoms of so soft a crystal can stay where the learned potential left them, with forces under the limit, so the outer atoms' moves are unsure."]}, "run_times": {"this_property": ["The learned potential PET-OMat, first guess at the structure, which DFT may not use (6 atoms): 11 s on 4 vCPUs (AMD EPYC).", "The learned potential PET-OMat, screening and relaxations of candidate slabs (at most 112 atoms, 12 faces): 1.8 min on 16 vCPUs (AMD EPYC).", "r²SCAN relaxation in a fixed cell (12 atoms, 81 k-points, cell with vacuum, 4 steps): 9 s on 16 vCPUs (AMD EPYC).", "r²SCAN single point, 2 runs: 33 s (6 atoms, 1,521 k-points) and 47 s (12 atoms, 169 k-points, cell with vacuum) on 4 vCPUs (Intel Xeon).", "Together these used 38 vCPU-minutes."]}}